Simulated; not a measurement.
{"formula": "BaPdF6", "space_group": "R-3", "property": "electric field gradients and quadrupole couplings", "method": {"name": "r²SCAN", "program": "dft", "known_error": "In our tests on 74 crystals, 83 quadrupole couplings of various elements lay typically 10% from the measured ones, and within 25% four times in five, though small ones can be far off."}, "notes": ["The gradients are for atoms at rest. Vzz is the tensor's principal value of largest size. A coupling is the size of eQVzz/h, for the isotope's tabulated quadrupole moment Q (Stone, IAEA, INDC(NDS)-0833, 2021).", "The remaining notes are on the crystal's structure and ground state.", "In our tests on compounds of Rh, Ir, Pd, Pt or Au with oxygen or a halogen, the gap in r²SCAN was typically 30 to 50% narrower than HSE06's, which may itself be too wide."], "structure": {"cell": {"a": 5.366, "c": 15.119}, "sites": [["Ba", "3a", 0, 0, 0], ["Pd", "3b", 0, 0, 0.5], ["F", "18f", 0.0118, 0.4331, 0.0921]], "relaxed_in": "r²SCAN", "starting_structure": "a calculated one from the Alexandria database"}, "values": {"sites": {"Ba": {"Vzz_1e21_V_per_m2": 6.14, "asymmetry": 0.0, "Vzz_axis": "along c", "isotope": "137Ba", "quadrupole_coupling_size_MHz": 35.0, "highest_NQR_line_MHz": 17.5}, "Pd": {"Vzz_1e21_V_per_m2": null}, "F": {"Vzz_1e21_V_per_m2": 21.0, "asymmetry": 0.1}}}, "ground_state": {"method": "r²SCAN", "program": "dft", "energy_above_hull_meV_per_atom": 55, "magnetic_order": "none"}, "notes_on_the_results": {"notes": ["In 10²¹ V/m², Vzz comes out as +0.4 (asymmetry 0.00) at Pd. That isn't given as a value, since it's what is left of large parts that cancel, on which our codes have disagreed.", "The remaining notes are on the crystal's structure and ground state.", "The crystal lies 55 meV per atom above another structure of this formula, one built by analogy with a form of BaNiF₆, in space group R-3m."]}, "run_times": {"this_property": ["r²SCAN single point with electric field gradients (8 atoms, 7×7×7 k-mesh): 8 s on 4 vCPUs (AMD EPYC)."]}}